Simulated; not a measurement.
{"formula": "MgMnN2", "space_group": "R-3m", "property": "effective masses", "method": {"name": "r²SCAN without spin–orbit coupling or phonons, as the bare bands' conductivity masses, averaged over each edge's carriers at 300 K", "program": "The DFT code and BoltzTraP2 26.3.1", "known_error": "We have no test on magnets, whose masses depend strongly on the functional."}, "notes": ["A carrier's mass is the harmonic mean over directions.", "The distance to the next band is the least at one k-point, among the states within 0.1 eV of the edge.", "The masses are averaged over magnetic domains.", "The moments are held in their order, which a real crystal may have lost at 300 K. Another order, even of nearly the same energy, can halve or double a heavy mass.", "The magnetic cell is 4 times as large as the crystal's primitive cell. That folds the bands, so the next band can be the same one, brought from another wavevector.", "The remaining notes are on the crystal's structure and ground state.", "r²SCAN can choose the wrong magnetic order, or give one to a crystal that really has none."], "caution": "The crystal's structure or ground state is in some doubt; see the notes after the results.", "values": {"electron_mass_mₑ": 1.8, "electron_masses_by_direction_mₑ": {"in the ab plane": 1.3, "along c": 6.4}, "electron_density_of_states_mass_mₑ": 4.1, "effective_density_of_conduction_states_at_300_K_per_cm3": 2e+20, "distance_to_the_next_conduction_band_of_its_spin_eV": 0.11, "hole_mass_mₑ": 1.2, "hole_masses_by_direction_mₑ": {"in the ab plane": 0.95, "along c": 2.3}, "hole_density_of_states_mass_mₑ": 1.6, "effective_density_of_valence_states_at_300_K_per_cm3": 5.3e+19, "distance_to_the_next_valence_band_of_its_spin_eV": 0.0}, "structure": {"cell": {"a": 2.92, "c": 14.7}, "sites": [["Mg", "3a", 0, 0, 0], ["Mn", "3b", 0, 0, 0.5], ["N", "6c", 0, 0, 0.2413]], "relaxed_in": "r²SCAN", "starting_structure": "a calculated one from the Materials Project"}, "ground_state": {"method": "r²SCAN", "program": "dft", "energy_above_hull_meV_per_atom": 0, "magnetic_order": "antiferromagnetic"}, "notes_on_the_results": {"notes": ["The remaining notes are on the crystal's structure and ground state.", "A non-collinear magnetic order, of which none was calculated, is likely to be lower.", "In its magnetic order, a distortion strains the crystal by up to 0.2% and shifts atoms by up to 0.02 Å, which is averaged out in the structure that is given.", "Without a U, the gap in r²SCAN of a compound with moments on an open d shell can be several times too narrow."]}, "run_times": {"this_property": ["r²SCAN single point with band energies, 6 runs (16 atoms, 400 k-points, spin-polarised): from 10 s (bands at 1 k-point) to 24 s (bands at 320 k-points) on 16 vCPUs (AMD EPYC), summing to 1.9 min.", "BoltzTraP2, band interpolation and Boltzmann transport (16 atoms, 12 bands, 631 irreducible k-points): 12 s on 4 vCPUs (AMD EPYC).", "Together these used 32 vCPU-minutes."]}}